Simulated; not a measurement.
{"material": "V₃B₂ on Ge(001)", "family": "metallic compounds on silicon and germanium", "design": {"semiconductor": "Ge", "face": "(001)", "contact": "V3B2"}, "name": "V₃B₂ on Ge(001)", "semiconductor": "Ge", "semiconductor_face": "(001)", "contact": "V3B2", "contact_structure": "relaxed from COD 1510850", "contact_space_group": "P4/mbm", "spin": "none, so any magnetic order is left out", "terminating_element": null, "segregated_element": null, "method": "Periodic cells of alternating semiconductor and contact, each with two interfaces and its own orientation of the contact, which takes the strain. The learned potential PET-MAD chose each cell's endings and arrangement. Our DFT code then relaxed all but the semiconductor's middle in r²SCAN (PAW, 480 eV). A barrier joins r²SCAN's Fermi level to the bulk's HSE06 band edges through the electrostatic potential in that middle, with spin–orbit coupling in the valence edge. It and the interface energy are means of the cell's two interfaces. The interface energy is against the bulk semiconductor and the strained contact, whose strain energy is the learned potential's, at the chemical potentials given, which are in the middle of any range that is left free, and against the pure element for any added atoms. That with no reservoir has each cell at the potentials that favour it least, of those that the two crystals allow. A relaxation has settled once its forces are under 0.12 eV/Å and the next step promises under 0.03 eV, or once they are under 0.35 eV/Å and two steps have gained under 0.03 eV.", "check_against_measurements": {"summary": "This method failed its comparison with measurements on such contacts. Against published barriers of 12 compound contacts on Si and Ge, half of them sputtered nitrides and most with one reading, it was 0.30 eV off (root mean square). The difference between two contacts was 0.36 eV off, which is worse than the 0.26 eV of predicting none, and had the right sign in only 7 of 18 pairs that differ by 0.2 eV or more. Three of the nitrides, including the worst miss, had an amorphous layer at the interface, which the calculation lacks, but it fails without them too. SiGe and interface energies are unchecked. So these values are this method's, and aren't known to be a real contact's.", "properties": {}}, "known_limit": "In the comparison with measurements, six of the seven contacts on Ge whose electron barriers were calculated under 0.35 eV measure 0.49 to 0.60 eV. So a low calculated electron barrier on Ge, or a high one for holes, is probably not a real contact's.", "notes": ["with one cell, the barrier is that of the arrangement found, and another search could give a different one", "every interface is clean and at 0 K; the search lets the outer 3 to 4 Å of each crystal mix, which for a reactive metal can take up most or all of the contact, as that may be only 11 Å thick", "the search is short and can miss the lowest arrangement, and the barriers have no image lowering or band bending", "the k-mesh is shifted to leave out the zone's centre, so states at a band's very edge aren't sampled; a negative barrier means that the Fermi level lies in the band, and its size is rough", "VASP supplied the band edges' small steps from the k-mesh to the true extrema, and the spin–orbit shift"], "electron_barrier_eV": 0.54, "hole_barrier_eV": 0.11, "hse06_band_gap_eV": 0.65, "interface_energy_J_per_m2": 1.32, "interface_energy_with_no_reservoir_J_per_m2": 1.98, "values_are": "means over the cells", "cells_without_a_result": 0, "barrier_standard_error_eV": 0.14, "barrier_standard_error_is": "from the 0.14 eV by which such a contact's cells usually scatter", "chemical_potentials_against_the_elements_eV": {"Ge": 0.0, "V": -0.66, "B": -0.99}, "cells": [{"contact_face": "(001)", "contact_strains_percent": [-0.4, -0.4], "area_angstrom2": 64.4, "formula": "B32Ge60V56", "electron_barrier_eV": 0.54, "hole_barrier_eV": 0.11, "interface_energy_J_per_m2": 1.32, "k_mesh": [4, 4, 1], "largest_force_eV_per_angstrom": 0.11, "relaxation_settled": true, "thickest_mixed_layer_angstrom": 0.0, "contact_atoms": 88, "contact_atoms_over_3.6_angstrom_from_the_semiconductors": 54, "structure_from_the_learned_potential": {"lattice_angstrom": [[8.027, 0.0, 0.0], [0.0, 8.027, 0.0], [-0.423, -0.537, 34.039]], "species": ["V", "V", "V", "V", "V", "V", "V", "V", "B", "B", "B", "B", "B", "B", "B", "B", "V", "V", "V", "V", "V", "V", "V", "V", "V", "V", "V", "V", "Ge", "Ge", "Ge", "Ge", "Ge", "Ge", "Ge", "Ge", "Ge", "Ge", "Ge", "Ge", "Ge", "Ge", "Ge", "Ge", "Ge", "Ge", "Ge", "Ge", "Ge", "Ge", "Ge", "Ge", "Ge", "Ge", "Ge", "Ge", "Ge", "Ge", "Ge", "Ge", "Ge", "Ge", "Ge", "Ge", "Ge", "Ge", "Ge", "Ge", "Ge", "Ge", "Ge", "Ge", "Ge", "Ge", "Ge", "Ge", "Ge", "Ge", "Ge", "Ge", "Ge", "Ge", "Ge", "Ge", "Ge", "Ge", "Ge", "Ge", "V", "V", "V", "V", "V", "V", "V", "V", "V", "V", "V", "V", "B", "B", "B", "B", "B", "B", "B", "B", "V", "V", "V", "V", "V", "V", "V", "V", "B", "B", "B", "B", "B", "B", "V", "V", "V", "V", "B", "B", "V", "V", "V", "V", "V", "V", "V", "V", "B", "B", "B", "B", "B", "B", "V", "V", "V", "V", "B", "B"], "cartesian_positions_angstrom": [[1.211, 4.028, -14.011], [5.225, 8.041, -14.011], [6.656, 2.6, -14.008], [8.091, 8.043, -14.01], [4.077, 4.03, -14.01], [2.643, 6.613, -14.008], [2.644, 1.444, -14.007], [6.658, 5.458, -14.007], [6.662, 0.918, -12.489], [2.649, 3.126, -12.487], [2.648, 4.931, -12.489], [6.662, 7.139, -12.487], [7.545, 4.029, -12.476], [3.531, 8.042, -12.476], [5.761, 4.029, -12.47], [1.748, 8.042, -12.47], [0.638, 6.041, -12.474], [4.652, 6.03, -12.474], [4.652, 2.028, -12.474], [0.639, 2.016, -12.474], [1.253, 4.027, -11.101], [5.266, 8.041, -11.101], [8.047, 8.042, -11.051], [4.034, 4.028, -11.051], [6.655, 5.433, -11.02], [2.641, 1.42, -11.02], [2.64, 6.637, -11.024], [6.654, 2.624, -11.024], [0.593, 5.986, -9.668], [4.606, 1.973, -9.668], [4.598, 6.082, -9.668], [0.585, 2.069, -9.668], [6.119, 0.003, -8.734], [2.105, 4.016, -8.735], [6.13, 4.027, -8.795], [2.116, 8.04, -8.795], [4.089, 0.001, -7.124], [0.077, 4.014, -7.124], [4.125, 4.014, -7.165], [0.112, 8.027, -7.165], [4.015, 6.022, -5.692], [4.015, 2.005, -5.692], [0.002, 6.018, -5.692], [0.001, 2.009, -5.692], [6.02, 2.007, -4.257], [6.02, 6.02, -4.257], [2.007, 2.007, -4.257], [2.007, 6.02, -4.257], [6.02, 4.013, -2.838], [6.02, 8.027, -2.838], [2.007, 4.013, -2.838], [2.007, 8.027, -2.838], [0.0, 0.0, -1.419], [0.0, 4.013, -1.419], [4.013, 0.0, -1.419], [4.013, 4.013, -1.419], [0.0, 2.007, 0.0], [0.0, 6.02, 0.0], [4.013, 2.007, 0.0], [4.013, 6.02, 0.0], [2.007, 6.02, 1.419], [2.007, 2.007, 1.419], [6.02, 6.02, 1.419], [6.02, 2.007, 1.419], [2.007, 8.027, 2.838], [2.007, 4.013, 2.838], [6.02, 8.027, 2.838], [6.02, 4.013, 2.838], [4.013, 4.013, 4.257], [4.013, 0.0, 4.257], [8.027, 4.013, 4.257], [8.027, 0.0, 4.257], [4.039, 6.028, 5.689], [3.996, 1.996, 5.694], [8.009, 6.009, 5.694], [8.053, 2.015, 5.689], [6.025, 1.924, 7.13], [2.011, 5.937, 7.13], [6.015, 5.952, 7.175], [2.002, 1.938, 7.175], [6.13, -0.035, 8.778], [2.117, 3.978, 8.778], [5.95, 3.861, 8.802], [1.937, 7.874, 8.802], [0.204, 1.59, 9.655], [4.217, 5.604, 9.655], [4.126, 1.475, 9.663], [0.113, 5.488, 9.663], [7.646, 7.509, 10.972], [3.633, 3.496, 10.972], [2.204, 6.11, 11.048], [6.218, 2.096, 11.048], [4.837, 7.514, 11.039], [0.824, 3.5, 11.039], [2.205, 0.87, 11.086], [6.218, 4.883, 11.086], [0.216, 5.5, 12.466], [4.229, 1.487, 12.466], [0.208, 1.484, 12.466], [4.221, 5.497, 12.466], [6.238, 0.376, 12.461], [2.225, 4.39, 12.461], [2.225, 2.606, 12.465], [6.238, 6.619, 12.465], [3.118, 7.501, 12.477], [1.314, 7.501, 12.478], [7.131, 3.488, 12.477], [5.327, 3.488, 12.478], [7.663, 7.508, 13.998], [3.65, 3.494, 13.998], [4.805, 7.506, 14.002], [0.791, 3.492, 14.002], [2.22, 6.072, 14.002], [6.233, 2.059, 14.002], [2.221, 0.912, 14.002], [6.234, 4.925, 14.002], [2.22, 4.384, 15.506], [6.234, 0.371, 15.506], [1.331, 7.505, 15.506], [5.344, 3.492, 15.506], [7.127, 3.492, 15.507], [3.113, 7.505, 15.507], [0.215, 5.499, 15.505], [4.228, 1.486, 15.505], [4.228, 5.498, 15.505], [0.214, 1.485, 15.505], [6.235, 6.614, 15.507], [2.221, 2.601, 15.507], [2.22, 6.073, 17.016], [6.234, 2.059, 17.016], [7.667, 7.506, 17.015], [3.654, 3.493, 17.015], [0.788, 3.491, 17.016], [4.802, 7.504, 17.016], [6.235, 4.924, 17.016], [2.222, 0.911, 17.016], [2.221, 4.383, 18.522], [6.234, 0.37, 18.522], [1.331, 7.505, 18.522], [5.344, 3.492, 18.522], [7.126, 3.492, 18.523], [3.113, 7.505, 18.523], [0.214, 5.499, 18.524], [4.228, 1.486, 18.524], [4.228, 5.498, 18.524], [0.214, 1.484, 18.524], [6.235, 6.614, 18.523], [2.222, 2.601, 18.523]]}, "structure_relaxed_in_r2scan": {"lattice_angstrom": [[8.027, 0.0, 0.0], [0.0, 8.027, 0.0], [-0.472, -0.544, 33.996]], "species": ["V", "V", "V", "V", "V", "V", "V", "V", "B", "B", "B", "B", "B", "B", "B", "B", "V", "V", "V", "V", "V", "V", "V", "V", "V", "V", "V", "V", "Ge", "Ge", "Ge", "Ge", "Ge", "Ge", "Ge", "Ge", "Ge", "Ge", "Ge", "Ge", "Ge", "Ge", "Ge", "Ge", "Ge", "Ge", "Ge", "Ge", "Ge", "Ge", "Ge", "Ge", "Ge", "Ge", "Ge", "Ge", "Ge", "Ge", "Ge", "Ge", "Ge", "Ge", "Ge", "Ge", "Ge", "Ge", "Ge", "Ge", "Ge", "Ge", "Ge", "Ge", "Ge", "Ge", "Ge", "Ge", "Ge", "Ge", "Ge", "Ge", "Ge", "Ge", "Ge", "Ge", "Ge", "Ge", "Ge", "Ge", "V", "V", "V", "V", "V", "V", "V", "V", "V", "V", "V", "V", "B", "B", "B", "B", "B", "B", "B", "B", "V", "V", "V", "V", "V", "V", "V", "V", "B", "B", "B", "B", "B", "B", "V", "V", "V", "V", "B", "B", "V", "V", "V", "V", "V", "V", "V", "V", "B", "B", "B", "B", "B", "B", "V", "V", "V", "V", "B", "B"], "cartesian_positions_angstrom": [[1.246, 4.023, -14.004], [5.259, 8.036, -14.004], [6.687, 2.598, -13.999], [8.118, 8.037, -14.009], [4.104, 4.024, -14.009], [2.674, 6.612, -13.999], [2.675, 1.434, -13.999], [6.688, 5.448, -13.999], [6.695, 0.911, -12.5], [2.682, 3.122, -12.5], [2.682, 4.925, -12.5], [6.696, 7.135, -12.5], [7.58, 4.023, -12.472], [3.567, 8.036, -12.472], [5.788, 4.023, -12.484], [1.774, 8.037, -12.484], [0.673, 6.038, -12.477], [4.686, 6.022, -12.478], [4.686, 2.024, -12.477], [0.673, 2.009, -12.478], [1.294, 4.022, -11.106], [5.307, 8.036, -11.106], [8.077, 8.037, -11.061], [4.064, 4.023, -11.061], [6.681, 5.435, -11.036], [2.667, 1.422, -11.036], [2.667, 6.624, -11.034], [6.681, 2.61, -11.034], [0.613, 5.976, -9.702], [4.626, 1.963, -9.702], [4.63, 6.084, -9.704], [0.616, 2.07, -9.704], [6.018, 0.012, -8.671], [2.004, 4.025, -8.671], [6.175, 4.023, -8.808], [2.162, 8.036, -8.808], [4.045, 0.006, -7.065], [0.032, 4.019, -7.065], [4.104, 4.019, -7.21], [0.091, 8.033, -7.21], [4.003, 6.005, -5.686], [4.003, 2.032, -5.685], [-0.011, 6.045, -5.685], [-0.011, 1.991, -5.686], [6.02, 2.007, -4.257], [6.02, 6.02, -4.257], [2.007, 2.007, -4.257], [2.007, 6.02, -4.257], [6.02, 4.013, -2.838], [6.02, 8.027, -2.838], [2.007, 4.013, -2.838], [2.007, 8.027, -2.838], [0.0, 0.0, -1.419], [0.0, 4.013, -1.419], [4.013, 0.0, -1.419], [4.013, 4.013, -1.419], [0.0, 2.007, 0.0], [0.0, 6.02, 0.0], [4.013, 2.007, 0.0], [4.013, 6.02, 0.0], [2.007, 6.02, 1.419], [2.007, 2.007, 1.419], [6.02, 6.02, 1.419], [6.02, 2.007, 1.419], [2.007, 8.027, 2.838], [2.007, 4.013, 2.838], [6.02, 8.027, 2.838], [6.02, 4.013, 2.838], [4.013, 4.013, 4.257], [4.013, 0.0, 4.257], [8.027, 4.013, 4.257], [8.027, 0.0, 4.257], [4.042, 6.036, 5.684], [4.064, 2.013, 5.689], [8.078, 6.026, 5.689], [8.055, 2.022, 5.684], [6.076, 1.948, 7.204], [2.063, 5.961, 7.204], [6.064, 6.006, 7.088], [2.051, 1.992, 7.088], [6.133, -0.1, 8.808], [2.12, 3.913, 8.808], [6.114, 4.023, 8.74], [2.101, 8.036, 8.74], [0.205, 1.512, 9.712], [4.218, 5.525, 9.712], [4.117, 1.489, 9.69], [0.104, 5.502, 9.69], [7.618, 7.484, 11.024], [3.604, 3.471, 11.024], [2.178, 6.094, 11.067], [6.191, 2.081, 11.067], [4.785, 7.486, 11.039], [0.772, 3.472, 11.039], [2.176, 0.848, 11.117], [6.189, 4.862, 11.117], [0.189, 5.474, 12.479], [4.203, 1.461, 12.479], [0.173, 1.461, 12.488], [4.186, 5.474, 12.488], [6.206, 0.356, 12.484], [2.193, 4.369, 12.484], [2.19, 2.582, 12.478], [6.204, 6.595, 12.478], [3.089, 7.477, 12.502], [1.287, 7.478, 12.505], [7.102, 3.464, 12.502], [5.3, 3.465, 12.505], [7.632, 7.486, 14.004], [3.618, 3.473, 14.004], [4.783, 7.488, 14.004], [0.769, 3.475, 14.004], [2.192, 6.056, 14.013], [6.206, 2.043, 14.013], [2.193, 0.89, 14.01], [6.206, 4.904, 14.01], [2.199, 4.372, 15.503], [6.212, 0.359, 15.503], [1.301, 7.49, 15.502], [5.314, 3.477, 15.502], [7.105, 3.476, 15.503], [3.092, 7.489, 15.503], [0.191, 5.483, 15.495], [4.204, 1.47, 15.495], [4.204, 5.483, 15.495], [0.19, 1.47, 15.495], [6.211, 6.595, 15.501], [2.198, 2.582, 15.501], [2.198, 6.056, 17.005], [6.212, 2.043, 17.005], [7.649, 7.492, 16.996], [3.636, 3.479, 16.996], [0.767, 3.479, 16.998], [4.78, 7.492, 16.998], [6.212, 4.912, 17.003], [2.199, 0.899, 17.003], [2.201, 4.375, 18.5], [6.214, 0.362, 18.5], [1.305, 7.493, 18.499], [5.318, 3.479, 18.499], [7.11, 3.478, 18.501], [3.096, 7.492, 18.501], [0.195, 5.485, 18.507], [4.208, 1.472, 18.507], [4.207, 5.486, 18.506], [0.194, 1.472, 18.506], [6.215, 6.597, 18.499], [2.201, 2.584, 18.499]]}}], "notes_on_the_results": {"notes": ["the search could add or remove atoms at the chemical potentials given, as if from a reservoir, and the interface energy includes what that gained; had the two crystals been their only source, with pure elements left over, the same cells would give 1.98 J/m², or less if those elements reacted in turn"]}, "run_times": ["structure search with the learned potential PET-MAD, 5 runs (111 to 236 atoms): 510 to 1,559 s each on 16 vCPUs (AMD EPYC, Intel Xeon).", "r²SCAN relaxation in our DFT code (148 atoms): 150 s on 16 vCPUs (AMD EPYC).", "r²SCAN single point in our DFT code (148 atoms): 868 s on 16 vCPUs (AMD EPYC)."]}